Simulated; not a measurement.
{"formula": "La2Pd4AuAs3", "space_group": "P-4m2", "property": "Bader charges", "method": {"name": "r²SCAN, with Bader's analysis of the density", "program": "our DFT code", "known_error": "In our tests on over 100 crystals, our DFT code's and VASP's mean charges of an element differed by 0.01 e in the median, and by about 0.3 e at most, in perchlorates, where our DFT code's match a calculation with all the electrons."}, "notes": ["Sites are numbered by element in the order of the structure's list, and are given only where an element's atoms differ by 0.05 e or more.", "A Bader charge is not an oxidation state: in a salt it's usually smaller, and in an alloy it also counts how the atoms share the space.", "Our own script averages the atoms' charges, and gives any maximum of the density on a bond between two like atoms of a non-metal or metalloid to those atoms.", "Electrons between the atoms, as in an electride, count as an atom's unless the density has a maximum there.", "The values leave out spin–orbit coupling."], "structure": {"cell": {"a": 4.409, "c": 10.277}, "sites": [["La", "2g", 0, 0.5, 0.2459], ["Pd", "1a", 0, 0, 0], ["Pd", "1b", 0.5, 0.5, 0], ["Pd", "2g", 0, 0.5, 0.6371], ["Au", "1c", 0.5, 0.5, 0.5], ["As", "1d", 0, 0, 0.5], ["As", "2g", 0, 0.5, 0.8722]], "relaxed_in": "r²SCAN", "starting_structure": "a calculated one from the Alexandria database"}, "values": {"mean_charges_e": {"La": 1.68, "Pd": -0.41, "Au": -0.49, "As": -0.41}, "charges_of_unlike_sites_e": {"Pd1": -0.38, "Pd2": -0.38, "Pd3": -0.45, "As1": -0.35, "As2": -0.43}, "mean_basin_volumes_Å3": {"La": 21.8, "Pd": 18.9, "Au": 21.3, "As": 19.8}}, "ground_state": {"method": "r²SCAN", "program": "our DFT code", "energy_above_hull_meV_per_atom": 61, "magnetic_order": "none"}, "run_times": {"this_property": ["Our DFT code, r²SCAN single point with Bader charges (10 atoms, 432 k-points): 45 s on 4 vCPUs (AMD EPYC)."]}}